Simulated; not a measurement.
{"formula": "C8H14N2O7S2", "space_group": "P2/c", "property": "band gap", "method": {"name": "HSE06, without phonons or spin–orbit coupling, but for the values that name the coupling", "program": "dft", "known_error": "In our tests on crystals of molecules or rare-gas atoms, HSE06's gap was 2 to 4.6 eV narrower than our G₀W₀'s and 3.8 narrower than one measured band gap, though 0.3 above one edge of absorption."}, "notes": ["HSE06's band edges were sought on its k-mesh, at points where the ground state's bands lie at or near their edges, and where its own levels pointed to a narrower gap. So a place that symmetry doesn't fix is usually taken from those bands, and is only rough.", "Coordinates of k are in the reciprocal axes of the conventional cell."], "structure": {"cell": {"a": 8.293, "b": 5.356, "c": 14.816, "beta": 91.36}, "sites": [["C", "4g", 0.1898, 0.0984, 0.4806], ["C", "4g", 0.2803, 0.4487, 0.4034], ["C", "4g", 0.4174, 0.384, 0.8771], ["C", "4g", 0.424, 0.2626, 0.2232], ["H", "4g", 0.0528, 0.3472, 0.7955], ["H", "4g", 0.1034, 0.213, 0.5162], ["H", "4g", 0.1125, -0.0176, 0.2093], ["H", "4g", 0.1324, 0.0141, 0.4211], ["H", "4g", 0.2419, -0.0421, 0.5255], ["H", "4g", 0.3805, 0.2749, 0.8179], ["H", "4g", 0.4368, 0.251, 0.9326], ["O", "2e", 0, 0.7602, 0.25], ["O", "4g", 0.1401, 0.502, 0.8848], ["O", "4g", 0.1799, 0.125, 0.1898], ["O", "4g", 0.3231, 0.2519, 0.4526], ["N", "4g", 0.3159, 0.1021, 0.2441], ["S", "4g", 0.3866, 0.4758, 0.1349]], "relaxed_in": "r²SCAN+rVV10", "starting_structure": "a measured one from the Crystallography Open Database"}, "values": {"band_gap_eV": 4.91, "gap_type": "direct", "valence_top_at": "near k = (0.4, 0.5, 0.4)", "conduction_bottom_at": "near k = (0.4, 0.5, 0.4)", "least_direct_gap_eV": 4.91, "band_gap_with_spin_orbit_eV": 4.91}, "ground_state": {"method": "r²SCAN+rVV10", "program": "dft", "energy_above_hull_meV_per_atom": 315, "band_gap_eV": 3.9, "magnetic_order": "none"}, "notes_on_the_results": {"notes": ["Spin–orbit coupling doesn't change the gap in r²SCAN on this structure, and so is taken not to change HSE06's.", "The remaining notes are on the crystal's structure and ground state.", "Its volume ends 7% smaller than in the measured structure from which it began. The calculation leaves out thermal and zero-point expansion."]}, "run_times": {"this_property": ["HSE06 single point with band energies (66 atoms, 8 k-points, bands at 6 k-points): 21 s on 16 vCPUs (AMD EPYC).", "r²SCAN single point, 2 runs (66 atoms): 7 s (18 k-points) and 9 s (60 k-points) on 16 vCPUs (AMD EPYC).", "r²SCAN single point with band energies, 2 runs (66 atoms, 18 k-points): 14 s (bands at 19 k-points) and 33 s (bands at 43 k-points) on 16 vCPUs (Intel Xeon).", "r²SCAN+SOC single point with band energies (66 atoms, 18 k-points, with a search for the band edges over many further k-points): 25 s on 16 vCPUs (AMD EPYC).", "Together these used 29 vCPU-minutes.", "Of these, the runs added for a study of the band edges with spin–orbit coupling (methods run: r²SCAN, r²SCAN+SOC) used 23 vCPU-minutes.", "A calculation may also rest on runs that weren't added for it."]}}